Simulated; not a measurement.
{"formula": "MnAlGe", "space_group": "Pnma", "property": "surface energy and work function", "of": {"face": "(2 1 0)", "termination": "MnAlGe, with MnAlGe at 2.27 Å beneath it as cut"}, "method": {"name": "r²SCAN on a slab", "program": "dft", "known_error": "In our r²SCAN tests on four faces of Fe and Ni, work functions were 0.25 to 1.0 eV too low, and Fe's mean surface energy matched measurement; other magnets' are untested."}, "notes": ["The slab was started in the crystal's magnetic order, and no other was tried at the face.", "The surface stress is rough: in our test on one face of a metal, it went from 0.8 to 1.9 N/m with the mesh and the thickness.", "The moments are sizes, for each element's outermost atoms, however deep those lie. Each is within a sphere whose radius is about 0.4 of its atom's shortest bond, so a change in that bond at the face changes the value by that alone.", "The cut breaks 15.7 Al–Ge (2.69 to 2.98 Å), 10.5 Mn–Al (2.69 to 2.73 Å), 10.5 Mn–Ge (2.62 to 2.66 Å), 5.2 Mn–Mn (2.91 Å) and 2.6 Al–Al (2.72 Å) bonds per nm², for the two new faces together.", "The slab is bare and stoichiometric. A learned potential (PET-OMat) chose its cut and starting positions, from which r²SCAN relaxed it. A reconstruction may have been missed, and no other thickness was tried.", "The remaining notes are on the crystal's structure and ground state.", "r²SCAN can give a metal moments that are too large, or that the real one lacks, and can choose the wrong order.", "r²SCAN's large moments on Mn made several metals' volumes over 5% too large in our tests."], "caution": "The crystal's structure or ground state is in some doubt; see the notes after the results.", "values": {"surface_energy_J_per_m2": 0.92, "work_function_eV": 4.19, "tensile_surface_stress_averaged_over_directions_N_per_m": 1.1, "outer_atoms_move_out_from_slab_middle_A": {"Ge": {"least": 0.09, "greatest": 0.2}, "Mn": -0.07, "Al": 0.01}, "moment_within_spheres_of_topmost_atoms_μB": {"Mn": 3.63}, "their_moment_within_spheres_in_the_crystal_μB": {"Mn": 3.09}}, "structure": {"cell": {"a": 5.808, "b": 3.643, "c": 8.214}, "sites": [["Mn", "4c", 0.1203, 0.25, 0.2448], ["Al", "4c", 0.1298, 0.25, 0.5813], ["Ge", "4c", 0.1421, 0.25, 0.9018]], "relaxed_in": "r²SCAN", "starting_structure": "a calculated one from the Alexandria database", "slab": {"atoms": 60, "thickness_A": 11.4, "surface_cell": {"a": 8.21, "b": 9.32, "gamma": 90.0}}}, "ground_state": {"method": "r²SCAN", "program": "dft", "energy_above_hull_meV_per_atom": 136, "magnetic_order": "antiferromagnetic"}, "notes_on_the_results": {"notes": ["The remaining notes are on the crystal's structure and ground state.", "Another structure of this formula, a measured one (COD 9008318) in space group P4/nmm, lies 117 meV per atom below the crystal."]}, "run_times": {"this_property": ["The learned potential PET-OMat, first guess at the structure, which DFT may not use (12 atoms): 9 s on 4 vCPUs (AMD EPYC).", "The learned potential PET-OMat, screening and relaxations of candidate slabs, 3 runs (at most 96 atoms): from 42 s (1 face) to 3.1 min (15 faces) on 16 vCPUs (AMD EPYC), summing to 4.6 min.", "r²SCAN relaxation in a fixed cell, 3 runs (spin-polarised, cell with vacuum): from 70 s (24 atoms, 70 k-points, 4 steps) to 5.6 min (72 atoms, 21 k-points, 6 steps) on 16 vCPUs (Intel Xeon), summing to 11 min.", "r²SCAN single point, 6 runs (spin-polarised): from 70 s (12 atoms, 1,200 k-points) to 6.0 min (60 atoms, 42 k-points, cell with vacuum) on 16 vCPUs, summing to 15 min.", "Together these used 8.1 vCPU-hours.", "These runs were for 3 cuts of its faces together."]}}